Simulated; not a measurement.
{"formula": "Y6PdSi2", "space_group": "P-62m", "property": "orbital make-up of the electronic states", "method": {"name": "r²SCAN, with Löwdin's projections of the states", "program": "our DFT code", "known_error": "In our tests on 61 crystals, our DFT code and VASP agreed within 0.05 eV on a centre and 1 point on a share nine times in ten, but another choice of orbitals often changes a share by 10 to 60% of itself, and typically moves a centre by 0.1 eV, or by 0.3 for an early metal's d and 0.7 for a metal's p."}, "notes": ["Our DFT code projects the states on free atoms' orbitals, made orthogonal by Löwdin's method, and our own script averages over energy, so counts and shares are approximate.", "A shell's centre is the mean energy of the middle 80% of its filled states, over all its element's atoms, and its marks are the means around their 10% and 90% points. Its count includes its share of the bonds, so a formally empty shell has one too.", "Energies are from the Fermi level, and states are counted down to −12 eV, or −17 for Y 4d and Si 3p. A shell may have gaps between its marks, so its centre is a mean and needn't be a level. Weight in a distant band can pull a mark far out, and the centre too.", "Densities of states are of both spins, and are converged to about 5%, except beside narrow peaks and in dips. Those at the Fermi level are averaged over about 0.1 eV, so beside a steep edge they take in its tail.", "The rest of the states lies in shells that aren't named, such as most elements' outer s, or in no orbital, as between the atoms. Most metals' empty p shells aren't projected on, so their neighbours' counts and shares take in part of that weight.", "The d shell of Y is wide enough to take in part of the neighbours' states, so its weight in the filled states and at the Fermi level can be too high.", "The remaining notes are on the crystal's structure and ground state.", "r²SCAN can give a metal moments that are too large, or that the real one lacks, and can choose the wrong order."], "structure": {"cell": {"a": 7.965, "c": 4.188}, "sites": [["Y", "3f", 0.4083, 0, 0], ["Y", "3g", 0.7408, 0, 0.5], ["Pd", "1a", 0, 0, 0], ["Si", "2d", "1/3", "2/3", 0.5]], "relaxed_in": "r²SCAN", "starting_structure": "a calculated one from the Open Quantum Materials Database"}, "values": {"filled_shells": {"Y 4d": {"electrons_per_atom": 2.0, "centre_eV": -1.54, "lower_mark_eV": -4.5, "upper_mark_eV": -0.2}, "Pd 4d": {"electrons_per_atom": 9.2, "centre_eV": -3.48, "lower_mark_eV": -3.8, "upper_mark_eV": -3.0}, "Si 3p": {"electrons_per_atom": 3.3, "centre_eV": -1.94, "lower_mark_eV": -3.2, "upper_mark_eV": -0.6}}, "states_at_the_fermi_level_per_eV_per_atom": 0.72, "mean_states_per_eV_per_atom_in_ranges_from_the_fermi_level": {"−1.5 to 0 eV": 0.72, "−0.3 to 0 eV": 0.97, "0 to 0.3 eV": 0.43, "0 to 1.5 eV": 0.82}, "shares_at_the_fermi_level_percent": {"Y 4d": 72, "Si 3p": 10, "Pd 4d": 3, "the rest": 15}, "states_at_the_fermi_level_per_eV_per_atom_of_its_element": {"Y 4d": 0.78, "Pd 4d": 0.18, "Si 3p": 0.33}}, "ground_state": {"method": "r²SCAN", "program": "our DFT code", "energy_above_hull_meV_per_atom": 72, "magnetic_order": "ferromagnetic"}, "notes_on_the_results": {"notes": ["Within 1.5 eV of the Fermi level the density of states, per eV and atom and averaged over about 0.1 eV, is highest (1.39) at +0.65 eV. It stays above half of that from +0.48 to +1.28 eV. Within 1.5 eV of the Fermi level it is lowest (0.33) at −1.20 eV."]}, "run_times": {"this_property": ["Our DFT code, r²SCAN single point with density of states (9 atoms, 225 k-points, 1,600-point k-mesh for the density of states, spin-polarised): 44 s on 16 vCPUs (AMD EPYC)."]}}